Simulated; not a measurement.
{"formula": "Sr", "space_group": "R-3m", "property": "Bader charges", "method": {"name": "r²SCAN, with Bader's analysis of the density", "program": "our DFT code", "known_error": "In our tests on over 100 crystals, our DFT code's and VASP's mean charges of an element differed by 0.01 e in the median, and by about 0.3 e at most, in perchlorates, where our DFT code's match a calculation with all the electrons."}, "notes": ["Sites are numbered by element in the order of the structure's list, and are given only where an element's atoms differ by 0.05 e or more.", "A Bader charge is not an oxidation state: in a salt it's usually smaller, and in an alloy it also counts how the atoms share the space.", "Our own script averages the atoms' charges, and gives any maximum of the density on a bond between two like atoms of a non-metal or metalloid to those atoms."], "caution": "Some of these results are doubtful; see the notes after them.", "values": {"mean_charges_e": null}, "structure": {"cell": {"a": 4.308, "c": 31.695}, "sites": [["Sr", "3a", 0, 0, 0], ["Sr", "6c", 0, 0, 0.2217]], "relaxed_in": "r²SCAN", "starting_structure": "a calculated one from the Alexandria database"}, "ground_state": {"method": "r²SCAN", "program": "our DFT code", "energy_above_hull_meV_per_atom": 0, "magnetic_order": "ferromagnetic", "kind_of_order_is_decided_in_this_method": false}, "notes_on_the_results": {"notes": ["A run for this analysis departs from the ground state's: the energy differs by over 25 meV per atom. So one of the two isn't converged, or they are in different states. For that reason its figures, which follow, don't count as the crystal's values.", "Bader charges, in e, as each element's mean: Sr +0.00.", "Where an element's atoms differ, their charges by site are: Sr1 −0.08 and Sr2 +0.04.", "The atoms' regions have mean volumes, in Å³, of: Sr 56.6.", "The remaining notes are on the crystal's structure and ground state.", "The magnetic order is undecided, since no order with opposed spins was tried. DFT often gives a metal weak moments that the real one lacks, so this one's may not be real."]}, "run_times": {"this_property": ["Our DFT code, r²SCAN single point with Bader charges, 2 runs (3 atoms, 1,600 k-points, spin-polarised): 49 to 63 s each on 16 vCPUs (AMD EPYC)."]}}